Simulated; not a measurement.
{"formula": "C8H6N2O", "space_group": "P2_1/c", "property": "relaxed structure and formation energy", "method": {"name": "r²SCAN+rVV10", "program": "dft", "known_error": "On molecular and organic crystals with hydrogen in our tests, none with a Hubbard U, it put 14 formation energies 0.1 eV per atom below their measured enthalpies, and made volumes 5% too small, on average. Its competing phases and elements may have used any of our builds. Put on one zero, their energies agreed within 0.13 meV per atom in nine of ten, but about one magnetic run in fifty ended in another state."}, "notes": ["The hull is built from a list of measured and predicted phases of these elements, in the same method. Most of those were relaxed by a learned potential and then loosely by DFT, which in a few left the potential's cell as it was.", "The formation energy leaves out zero-point energy, which matters with so much hydrogen, and in our tests those of compounds rich in N–H bonds lay 0.06 to 0.19 eV per atom below their measured enthalpies.", "The cohesive energy is relative to free atoms, and not to free molecules.", "An organic compound can lie far above the hull and still keep, since its bonds change only over high barriers.", "The groups are judged by their atoms' distances, and leave out bonds to metals.", "A label such as C1 counts that element's sites, in the structure's order.", "The formation energy is relative to graphite, H₂ molecules, O₂ molecules and N₂ molecules.", "Our list of phases has no other structure of this formula, so none was compared.", "In a crystal of molecules, the gap in r²SCAN+rVV10 was typically 35 to 45% narrower than by G₀W₀ in our tests."], "values": {"formation_energy_eV_per_atom": -0.09, "energy_above_hull_meV_per_atom": 232, "cohesive_energy_eV_per_atom": 5.27, "band_gap_eV": 3.21, "gap_is_direct": false, "least_direct_gap_eV": 3.42, "density_g_per_cm3": 1.53, "volume_Å3_per_atom": 9.34, "magnetic_order": "none", "covalent_groups_of_non_metals_per_formula_unit": {"C8H6N2O": 1}, "dimensions_of_bonding": 0, "is_polar": false, "nearest_neighbours_Å": {"H–N": 1.03, "C–H": 1.08, "C–O": 1.24, "C–N": 1.3, "C–C": 1.38}, "neighbours": {"C1, C2, C3 and C4": "1 H at 1.08 to 1.09 Å and 2 C at 1.38 to 1.40 Å (C–C–C 120°)", "C5 and C6": "3 C at 1.40 to 1.45 Å", "C7": "1 O at 1.24 Å, 1 N at 1.37 Å and 1 C at 1.45 Å", "C8": "1 H at 1.08 Å, 1 N at 1.30 Å and 1 C at 1.43 Å (N–C–C 124°)", "H1, H2, H3, H4 and H6": "1 C at 1.08 to 1.09 Å", "H5": "1 N at 1.03 Å, facing 1 O at 1.76 Å (N–H···O 177°)", "O": "1 C at 1.24 Å", "N1": "1 C at 1.30 Å and 1 N at 1.35 Å (C–N–N 117°)", "N2": "1 H at 1.03 Å, 1 N at 1.35 Å and 1 C at 1.37 Å (N–N–C 127°)"}, "lowest_mixture_of_other_formulas": [{"formula": "C", "share_of_atoms": 0.441}, {"formula": "NH4CH2O2N", "space_group": "Ibam", "share_of_atoms": 0.324, "formation_energy_eV_per_atom": -0.731, "structure_is_from": "the Materials Project"}, {"formula": "NH3", "space_group": "P2_13", "share_of_atoms": 0.235, "formation_energy_eV_per_atom": -0.365, "structure_is_from": "the Materials Project"}], "energy_above_that_mixture_meV_per_atom": 232}, "structure": {"cell": {"a": 3.816, "b": 12.139, "c": 13.722, "beta": 88.42}, "sites": [["C", "4e", -0.0138, 0.1529, 0.4108], ["C", "4e", 0.0207, 0.5095, 0.2113], ["C", "4e", 0.071, 0.0457, 0.38], ["C", "4e", 0.1895, 0.7236, 0.1499], ["C", "4e", 0.1984, 0.5801, 0.2732], ["C", "4e", 0.2832, 0.6879, 0.2429], ["C", "4e", 0.3065, 0.5436, 0.3685], ["C", "4e", 0.4661, 0.7438, 0.8093], ["H", "4e", 0.044, 0.5725, 0.7631], ["H", "4e", 0.0649, 0.1812, 0.4819], ["H", "4e", 0.2142, -0.0085, 0.4275], ["H", "4e", 0.2542, 0.6934, 0.6267], ["H", "4e", 0.4324, 0.0972, 0.0107], ["H", "4e", 0.4584, 0.1607, 0.7114], ["O", "4e", 0.2576, 0.0512, 0.9007], ["N", "4e", 0.4418, 0.225, 0.1047], ["N", "4e", 0.475, 0.6211, 0.4223]], "relaxed_in": "r²SCAN+rVV10", "before_relaxation": {"source": "a measured one from the Crystallography Open Database", "space_group": "P2_1/c", "cell": {"a": 4.032, "b": 12.341, "c": 13.751, "beta": 90.53}, "sites": [["C", "4e", 0.0031, 0.1529, 0.4102], ["C", "4e", 0.0213, 0.5119, 0.2094], ["C", "4e", 0.0814, 0.0488, 0.3799], ["C", "4e", 0.176, 0.7207, 0.1482], ["C", "4e", 0.2038, 0.5803, 0.2701], ["C", "4e", 0.2822, 0.6852, 0.2404], ["C", "4e", 0.3204, 0.5438, 0.3652], ["C", "4e", 0.4696, 0.7486, 0.8063], ["H", "4e", 0.03, 0.561, 0.7683], ["H", "4e", 0.079, 0.1757, 0.4731], ["H", "4e", 0.209, 0.0011, 0.4192], ["H", "4e", 0.228, 0.7076, 0.6304], ["H", "4e", 0.426, 0.0989, 0.0218], ["H", "4e", 0.47, 0.1751, 0.7125], ["O", "4e", 0.2743, 0.0486, 0.897], ["N", "4e", 0.4302, 0.2217, 0.1088], ["N", "4e", 0.4897, 0.6185, 0.418]]}}, "measured": ["Measured at 296 K: a = 4.032 Å, b = 12.341 Å, c = 13.751 Å and β = 90.53° (Acta Crystallographica E, 2007; COD 2214260). The relaxed volume is 7.1% smaller. In the measured cell, the relaxed fractional coordinates put every atom but H within 0.10 Å of its measured place, and every H within 0.22 Å. A measured place of H is often rough, above all where it was found with X-rays, which hardly see H and put it too near the atom that it is bonded to."], "notes_on_the_results": {"notes": ["DFT reaches this structure both by itself and after a learned potential has taken the relaxation's first steps. No distortion of lower symmetry was looked for, except any that an order of spins or orbitals brings, so the crystal may be unstable against one.", "Its volume ends 7% smaller than in the measured structure from which it began. The calculation leaves out thermal and zero-point expansion.", "The strongest bonds, judged by their lengths, form separate C₈H₆ON₂ groups, and the shortest contact between those is H–O at 1.76 Å. Between atoms other than H it is O–N at 2.79 Å.", "No moments survive from a start with parallel spins.", "The band gap is indirect, from the zone-boundary point k = (0.5, 0, 0.5) to a point near k = (0, 0.11, 0.33). The least direct gap lies at the zone-boundary point k = (0, 0.5, 0.5). Here k is in the reciprocal axes of the conventional cell."]}, "run_times": {"relaxation_and_ground_state": ["The learned potential PET-MAD, first guess at the structure, which DFT may not use (68 atoms): 43 s on 4 vCPUs (AMD EPYC).", "r²SCAN+rVV10 single point, 2 runs (68 atoms, 12 k-points, spin-polarised): 10 to 24 s each on 16 vCPUs.", "r²SCAN+rVV10 relaxation, 5 runs (68 atoms): from 9 s (20 k-points, 2 steps) to 66 s (12 k-points, 13 steps) on 16 vCPUs, summing to 2.6 min.", "r²SCAN+rVV10 single point with band energies, 3 runs (68 atoms, 20 k-points): from 13 s (bands at 27 k-points) to 19 s (bands at 69 k-points) on 16 vCPUs, summing to 46 s.", "Together these used 66 vCPU-minutes."]}}